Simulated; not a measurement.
{"formula": "CuTc2O8", "space_group": "P-1", "property": "refractive index and optical absorption", "method": {"name": "r²SCAN+rVV10 by independent particles, moved to HSE06's gap, without excitons, local fields, phonons or spin–orbit coupling", "program": "dft", "known_error": "We have no test on magnets, and in our tests on 54 other crystals with direct gaps over 1.2 eV, it missed the refractive index measured below the gap by 3% on average."}, "notes": ["The onsets share the error of HSE06's gap. In our tests on nine magnetic oxides of copper, HSE06's gap was always wider than the measured one, by 1.4 eV on average.", "The remaining notes are on the crystal's structure and ground state.", "Without a U, the gap in r²SCAN+rVV10 of a compound with moments on an open d shell can be several times too narrow.", "r²SCAN+rVV10 can choose the wrong magnetic order, or give one to a crystal that really has none."], "caution": "Some of these results are doubtful; see the notes after them.", "structure": {"cell": {"a": 5.477, "b": 5.625, "c": 5.697, "alpha": 92.9, "beta": 90.32, "gamma": 117.38}, "sites": [["Cu", "1a", 0, 0, 0], ["Tc", "2i", 0.3426, 0.7032, 0.7143], ["O", "2i", 0.16, 0.8858, 0.7496], ["O", "2i", 0.2088, 0.4306, 0.8786], ["O", "2i", 0.317, 0.086, 0.2005], ["O", "2i", 0.322, 0.6096, 0.4253]], "relaxed_in": "r²SCAN+rVV10", "starting_structure": "a guess, made by putting other elements into another crystal's structure, and relaxing or resizing it with learned potentials"}, "values": {"refractive_index_at_long_wavelengths": 2.08, "electronic_permittivity": 4.32, "refractive_index_at_589_nm": 2.14, "refractive_index_at_589_nm_by_polarisation": {"at 44° from b": 2.08, "at 44° from c": 2.14, "at 9° from a": 2.18}, "birefringence_at_long_wavelengths": 0.073, "birefringence_at_589_nm": 0.094, "abbe_number": 26, "onset_of_direct_absorption_at_1_per_μm_eV": 3.78, "onset_above_band_gap_eV": 0.05, "onset_of_direct_absorption_at_10_per_μm_eV": 4.2, "direct_absorption_at_589_nm_per_μm": 0, "efficiency_of_an_ideal_solar_cell_0.5_μm_thick_by_direct_absorption_percent": 0.2}, "ground_state": {"method": "r²SCAN+rVV10", "program": "dft", "energy_above_hull_meV_per_atom": 0, "magnetic_order": "antiferromagnetic"}, "notes_on_the_results": {"notes": ["Every transition is moved up by 2.45 eV, which makes the least direct gap 3.75 eV, as in HSE06. That is also its band gap, to within 0.02 eV.", "The transition across r²SCAN+rVV10's least direct gap is forbidden or nearly so: its Kane energy 2|p|²/m is under 0.01 eV. The first transition at that point whose mean Kane energy is 1 eV or more lies 2.92 eV higher.", "Some polarisation reaches 1 per μm at 3.76 eV, but from 3.89 to 4.16 eV none does, and only at 4.23 eV do they all. The first polarisation lies at 22° from b and the last at 41° from c, 28° apart. In between, the strongest absorption falls back to 0.00 per μm, at 4.06 eV.", "Up to 11 eV, the mean ε₂, smoothed by 0.1 eV, has peaks of 1.0 at 4.2 eV, 7.3 at 6.5 eV, 6.3 at 7.5 eV and 4.8 at 9.3 eV.", "The shift exceeds the gap that it corrects, so the strength of the absorption near the edge is uncertain. Where that absorption is strong, the index is uncertain too, even at long wavelengths. In a magnet one shift for all transitions is crude, and those within an ion's own shell, which colour many such crystals, are missing. Local fields would lower the index and the absorption most for light polarised perpendicular to its layers. In our tests on four layered semiconductors, that index less the one within the layers was 0.2 to 0.6 too high, so a large birefringence may be half the real one, and a small one many times too small or of the wrong sign.", "A weaker band lies below the main absorption, and the onset at 1 per μm may be either's."]}, "run_times": {"this_property": ["HSE06 single point with band energies (22 atoms, 24 k-points, bands at 6 k-points, spin-polarised): 73 s on 16 vCPUs (Intel Xeon).", "r²SCAN+rVV10 single point with independent-particle optics (22 atoms, 160 k-points, 184 bands, k·p interpolation between the k-points, spin-polarised): 3.5 min on 16 vCPUs (Intel Xeon).", "r²SCAN+rVV10 single point with independent-particle optics (22 atoms, 160 k-points, 1 k-point for the optics, 49 empty bands, spin-polarised): 74 s on 16 vCPUs (Intel Xeon).", "Together these used 94 vCPU-minutes."]}}